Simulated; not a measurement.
{"formula": "C12H19Cl2N3OPd", "space_group": "P-1", "property": "spin–orbit splittings at the band edges", "method": {"name": "r²SCAN with spin–orbit coupling", "program": "dft", "known_error": "In our tests on 11 semiconductors with no atom heavier than tellurium, r²SCAN's split-off energies were typically 5% under the measured ones (in Carrier and Wei, arXiv:cond-mat/0403409), while its gaps are usually too narrow, and its spin splittings have had only one test against measurement (Sakano et al., arXiv:1205.3005)."}, "notes": ["The bands, and so the gap, were made self-consistent with spin–orbit coupling, with no atom moved.", "The crystal has an inversion, which with time reversal keeps every level twofold, so no band's spins are split.", "Coordinates of k are in the reciprocal axes of the conventional cell.", "The remaining notes are on the crystal's structure and ground state.", "In a crystal of molecules, the gap in r²SCAN+rVV10 was typically 35 to 45% narrower than by G₀W₀ in our tests."], "values": {"r²SCAN_gap_without_the_coupling_eV": 2.96, "r²SCAN_gap_with_the_coupling_eV": 2.92, "valence_top_at": "near k = (0.33, 0.5, 0.17)", "conduction_bottom_at": "zone-boundary point k = (0.5, 0, 0.5)", "valence_spin_splitting_meV": 0, "valence_spin_splitting_coefficient_α_eV_Å": 0, "conduction_spin_splitting_meV": 0, "conduction_spin_splitting_coefficient_α_eV_Å": 0}, "structure": {"cell": {"a": 8.693, "b": 8.842, "c": 11.066, "alpha": 69.69, "beta": 79.36, "gamma": 69.45}, "sites": [["N", "2i", 0.0028, 0.1793, 0.106], ["N", "2i", 0.1601, 0.6006, 0.0186], ["N", "2i", 0.4683, 0.2532, 0.3657], ["H", "2i", -0.0342, 0.2667, 0.3165], ["H", "2i", 0.0174, 0.4624, 0.8254], ["H", "2i", 0.043, 0.9825, 0.7177], ["H", "2i", 0.0824, 0.8494, 0.1333], ["H", "2i", 0.1309, 0.693, 0.3645], ["H", "2i", 0.1276, 0.2677, 0.5156], ["H", "2i", 0.1275, 0.9082, 0.4756], ["H", "2i", 0.206, 0.3988, 0.5649], ["H", "2i", 0.2279, 0.1766, 0.9833], ["H", "2i", 0.2655, 0.9014, 0.1111], ["H", "2i", 0.2776, 0.1051, 0.2264], ["H", "2i", 0.2691, 0.3803, 0.1596], ["H", "2i", 0.3077, 0.6179, 0.2687], ["H", "2i", 0.2745, 0.1749, 0.6365], ["H", "2i", 0.3059, 0.967, 0.46], ["H", "2i", 0.364, 0.3937, 1.0009], ["H", "2i", 0.3936, 0.5152, 0.0885], ["H", "2i", 0.3809, 0.6686, 0.4562], ["H", "2i", 0.4424, 0.7984, 0.3076], ["Pd", "2i", 0.3392, 0.7381, 0.7736], ["C", "2i", 0.0052, 0.6229, 0.0815], ["C", "2i", 0.0666, 0.0368, 0.2195], ["C", "2i", 0.098, 0.2387, 0.9969], ["C", "2i", 0.1637, 0.8771, 0.1815], ["C", "2i", 0.1557, 0.7214, 0.9035], ["C", "2i", 0.1703, 0.0817, 0.2909], ["C", "2i", 0.2326, 0.7285, 0.299], ["C", "2i", 0.2346, 0.2773, 0.5471], ["C", "2i", 0.233, 0.9324, 0.4093], ["C", "2i", 0.3062, 0.4641, 0.0697], ["C", "2i", 0.335, 0.7743, 0.3708], ["C", "2i", 0.3645, 0.264, 0.4464], ["O", "2i", 0.0833, 0.2335, 0.3248], ["Cl", "2i", 0.2972, 0.5294, 0.7146], ["Cl", "2i", 0.3783, 0.9401, 0.8421]], "relaxed_in": "r²SCAN+rVV10", "starting_structure": "a measured one from the Crystallography Open Database"}, "ground_state": {"method": "r²SCAN+rVV10", "program": "dft", "energy_above_hull_meV_per_atom": 192, "magnetic_order": "none"}, "notes_on_the_results": {"notes": ["Without the coupling, neither edge is a threefold level that lies clear of the other bands, so no split-off energy is given.", "The remaining notes are on the crystal's structure and ground state.", "Its volume ends 7% smaller than in the measured structure from which it began. The calculation leaves out thermal and zero-point expansion."]}, "run_times": {"this_property": ["r²SCAN single point, 2 runs (76 atoms): 8 s (18 k-points) and 21 s (60 k-points) on 16 vCPUs (AMD EPYC).", "r²SCAN single point with band energies, 3 runs (76 atoms, 18 k-points): from 15 s (bands at 30 k-points) to 59 s (bands at 46 k-points) on 16 vCPUs, summing to 1.7 min.", "r²SCAN+SOC single point with band energies (76 atoms, 18 k-points, with a search for the band edges over many further k-points): 27 s on 16 vCPUs (AMD EPYC).", "Together these used 42 vCPU-minutes."]}}